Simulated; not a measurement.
{"formula": "ZrTi3N4", "space_group": "Pm-3m", "property": "lattice thermal conductivity", "of": {"temperature_K": 300}, "method": {"name": "the phonons' Boltzmann equation with three-phonon, four-phonon and isotope scattering but none by electrons, and wave-like tunnelling between branches, on forces from r²SCAN", "program": "The DFT code, phono3py 4.13 and FourPhonon 1.3, with our own scripts for the force constants", "known_error": "In our test on six metals, against the lattice's part in published calculations that have the electrons' scattering, three came within 15% and three were about 2 to 4 times too high, and four carbides and nitrides that we checked for their high values were 4 to 9 times too high."}, "notes": ["The conductivity is the ordered model's. Scattering by disorder is left out, so the disordered alloy's may be several times lower, above all where it mixes unlike masses.", "The conductivity is a mean over directions, for the perfect lattice as it is at 0 K, whether or not that survives to this temperature.", "The force constants were fitted to the forces in 62 randomly displaced supercells, without the long-range forces of Born charges, which need a gap.", "In r²SCAN the crystal has no gap, or one of under 0.1 eV. Heat that electrons carry, which is most of a good metal's, is left out, and so is their scattering of phonons. In our test, InAs, InSb and black phosphorus, whose calculated gaps are under 0.1 eV, came within 13% of their measured conductivities. Cu, TiC and θ-TaN came within 15% of the lattice's part in published calculations that have that scattering, but W was 4 times as high. Al was about 2 to 3.5 times as high as published even without it. TiN, HfN, TaC and NbC, which were checked for their high values, were 4 to 9 times as high as published lattice parts.", "The strongest bonds set the cubic forces' share, which says little of a loosely held atom.", "The carriers' medians are weighted by the heat that each mode carries, and that of the free path needn't be the product of the other two. These medians follow whichever modes still carry the heat, so more scattering can raise them.", "Branches are counted from the lowest at each wavevector.", "The phonons' mesh has 1,331 wavevectors, and a listed mode's share of the heat is that of all its equivalent wavevectors together. The modes nearest Γ also stand for the longer waves that the mesh misses, so their shares, and those of the lowest frequencies, depend on the mesh.", "Tunnelling between branches is in the conductivity, and is left out of the shares of the heat and of the medians. Tunnelling isn't calculated again for any figure in grains, with one isotope or without four-phonon scattering.", "The grains' walls are taken to scatter every phonon.", "The heat capacity and the diffusivity too are the vibrations' alone.", "The supercells' electrons are smeared by 0.2 eV, which weakens any anomaly that comes from the Fermi surface.", "Wavevectors q are in the reciprocal axes of the conventional cell."], "caution": "Some of these results are doubtful; see the notes after them.", "values": {"conductivity_W_per_m_K": 24, "isotopically_pure_conductivity_W_per_m_K": 26, "conductivity_in_100_nm_grains_W_per_m_K": 12, "lattice_thermal_diffusivity_mm2_per_s": 7.8, "isochoric_heat_capacity_MJ_per_m3_K": 3.09, "heat_carriers": {"median_free_path_nm": 130, "median_speed_km_per_s": 4.9, "median_lifetime_ps": 26, "percent_of_heat_capacity_that_carries_half_the_heat": 0.84}, "frequency_below_which_heat_is_carried_cm-1": {"50%": 134, "90%": 199}, "percent_of_heat_by_frequency_cm-1": {"0 to 50": 11, "50 to 75": 10, "75 to 100": 11, "100 to 125": 15, "125 to 150": 28, "150 to 175": 9, "175 to 200": 6, "200 to 225": 3, "225 to 250": 2, "over 250": 4}, "percent_of_heat_by_branch": {"1": 31, "2": 27, "3": 30, "4": 2, "5": 2, "6": 1, "7 to 24": 7}, "modes_that_carry_the_most_heat": [{"branch": 3, "at": "q = (2/11, 1/11, 1/11)", "equivalent_wavevectors": 24, "frequency_cm-1": 146, "speed_km_per_s": 7.8, "lifetime_ps": 29, "percent_of_heat": 7.9}, {"branch": 3, "at": "q = (1/11, 1/11, 1/11)", "equivalent_wavevectors": 8, "frequency_cm-1": 103, "speed_km_per_s": 8.6, "lifetime_ps": 48, "percent_of_heat": 6.2}, {"branch": 1, "at": "q = (1/11, 0, 0)", "equivalent_wavevectors": 6, "frequency_cm-1": 36, "speed_km_per_s": 5.1, "lifetime_ps": 120, "percent_of_heat": 5.5}, {"branch": 2, "at": "q = (1/11, 0, 0)", "equivalent_wavevectors": 6, "frequency_cm-1": 36, "speed_km_per_s": 5.1, "lifetime_ps": 120, "percent_of_heat": 5.5}, {"branch": 1, "at": "q = (1/11, 1/11, 0)", "equivalent_wavevectors": 12, "frequency_cm-1": 51, "speed_km_per_s": 5.1, "lifetime_ps": 66, "percent_of_heat": 5.2}, {"branch": 1, "at": "q = (2/11, 1/11, 0)", "equivalent_wavevectors": 24, "frequency_cm-1": 79, "speed_km_per_s": 4.9, "lifetime_ps": 39, "percent_of_heat": 4.5}, {"branch": 3, "at": "q = (2/11, 1/11, 0)", "equivalent_wavevectors": 24, "frequency_cm-1": 135, "speed_km_per_s": 7.7, "lifetime_ps": 15, "percent_of_heat": 4.0}, {"branch": 3, "at": "q = (1/11, 1/11, 0)", "equivalent_wavevectors": 12, "frequency_cm-1": 86, "speed_km_per_s": 8.6, "lifetime_ps": 13, "percent_of_heat": 3.0}], "heat_capacity_weighted_anharmonic_linewidth_percent_of_frequency": 1.7, "cubic_forces_at_classical_thermal_displacements_percent_of_harmonic": 12, "four_phonon_percent_of_heat_carrying_phonons_scattering": 11, "tunnelling_percent_of_conductivity": 2}, "structure": {"cell": {"a": 4.343}, "sites": [["Zr", "1a", 0, 0, 0], ["Ti", "3c", 0, 0.5, 0.5], ["N", "1b", 0.5, 0.5, 0.5], ["N", "3d", 0.5, 0, 0]], "relaxed_in": "r²SCAN", "starting_structure": "an ordered model of a disordered alloy, made by putting other elements into a structure from the Materials Project or the Crystallography Open Database and relaxing it with the learned potential PET-OMat"}, "ground_state": {"method": "r²SCAN", "program": "dft", "energy_above_hull_meV_per_atom": 74, "magnetic_order": "none"}, "notes_on_the_results": {"notes": ["Its phonons live so long that scattering by electrons, which is left out, may well dominate. So the conductivity may be several times too high, and fall too fast with temperature.", "The conductivity would be 15% higher without four-phonon scattering, and unchanged in the relaxation-time approximation.", "Our own correction for the longest sound waves, which phono3py's mesh samples poorly, gives 11% of the conductivity.", "A separate calculation of its harmonic spectrum, by frozen waves, found no imaginary mode at its own wavevectors."]}, "run_times": {"this_property": ["Drawing of randomly displaced supercells: 1 s on 4 vCPUs (Intel Xeon).", "r²SCAN single point, 66 runs: from 9 s (24 atoms, 4×4×4 k-mesh) to 46 s (40 atoms, 128 k-points) on 16 vCPUs, summing to 21 min.", "phono3py and FourPhonon, phonon Boltzmann transport with three-phonon scattering and randomly sampled four-phonon processes, after a fit of force constants to given forces (8 atoms, 1,331 three-phonon q-points): 55 s on 16 vCPUs (AMD EPYC).", "Together these used 5.7 vCPU-hours."]}}